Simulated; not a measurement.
{"formula": "YCoRuP2", "space_group": "I-4m2", "property": "Bader charges", "method": {"name": "r²SCAN, with Bader's analysis of the density", "program": "our DFT code", "known_error": "In our tests on over 100 crystals, our DFT code's and VASP's mean charges of an element differed by 0.01 e in the median, and by about 0.3 e at most, in perchlorates, where our DFT code's match a calculation with all the electrons."}, "notes": ["A Bader charge is not an oxidation state: in a salt it's usually smaller, and in an alloy it also counts how the atoms share the space.", "Our own script averages the atoms' charges, and gives any maximum of the density on a bond between two like atoms of a non-metal or metalloid to those atoms.", "Electrons between the atoms, as in an electride, count as an atom's unless the density has a maximum there.", "The remaining notes are on the crystal's structure and ground state.", "r²SCAN puts the magnetic metals Cr, Fe and Co too low in energy beside many of their compounds, so one that has been made can seem unstable, most of all where that element is among its competing phases."], "structure": {"cell": {"a": 3.87, "c": 9.698}, "sites": [["Y", "2a", 0, 0, 0], ["Co", "2c", 0, 0.5, 0.25], ["Ru", "2d", 0, 0.5, 0.75], ["P", "4e", 0, 0, 0.3776]], "relaxed_in": "r²SCAN", "starting_structure": "a calculated one from the Alexandria database"}, "values": {"mean_charges_e": {"Y": 1.72, "Co": 0.03, "Ru": -0.35, "P": -0.7}, "mean_basin_volumes_Å3": {"Y": 13.8, "Co": 11.5, "Ru": 15.8, "P": 15.8}}, "ground_state": {"method": "r²SCAN", "program": "our DFT code", "energy_above_hull_meV_per_atom": 62, "magnetic_order": "none"}, "run_times": {"this_property": ["Our DFT code, r²SCAN single point with Bader charges (5 atoms, 1,200 k-points): 15 s on 4 vCPUs (AMD EPYC)."]}}